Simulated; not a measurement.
{"material": "CoSi on AlN(000-1)", "family": "contacts to nitride semiconductors", "design": {"semiconductor": "AlN", "face": "(000-1)", "contact": "CoSi"}, "name": "CoSi on AlN(000-1)", "semiconductor": "AlN", "semiconductor_face": "(000-1)", "contact": "CoSi", "contact_structure": "FeSi type", "contact_space_group": "P2_13", "spin": "none, so any magnetic order is left out", "terminating_element": null, "segregated_element": null, "method": "Periodic cells of alternating semiconductor and contact, each with two interfaces and its own orientation of the contact, which takes the strain. The learned potential PET-MAD chose each cell's endings and arrangement. Our DFT code then relaxed all but the semiconductor's middle in r²SCAN (PAW, 480 eV). A barrier joins r²SCAN's Fermi level to the bulk's HSE06 band edges through the electrostatic potential in that middle, with spin–orbit coupling in the valence edge. It is the named face's, and the interface energy is the mean of that face's and the opposite one's. The interface energy is against the bulk semiconductor and the strained contact, whose strain energy is the learned potential's, at the chemical potentials given, which are in the middle of any range that is left free, and against the pure element for any added atoms. That with no reservoir has each cell at the potentials that favour it least, of those that the two crystals allow. A relaxation has settled once its forces are under 0.12 eV/Å and the next step promises under 0.03 eV, or once they are under 0.35 eV/Å and two steps have gained under 0.03 eV.", "check_against_measurements": {"summary": "This method failed its comparison with measurements on such contacts. Against published electron barriers of 13 contacts on GaN and AlN, it was 1.16 eV off (root mean square), though studies of n-type and p-type layers differ by more than that among themselves. Within one study, the difference between two contacts was 1.00 eV off, which is worse than the 0.42 eV of predicting none. AlGaN₂, BN, most compounds and interface energies are unchecked. That comparison came before the search was made to favour stoichiometric faces, and a rerun of most of its cases was still worse than predicting none. The calculated gaps of GaN and AlN are 3.15 and 5.61 eV, against a measured 3.43 (Liu et al., MRS Proceedings) and 6.02 (Physical Review B 82, 075208, 2010). So these values are this method's, and aren't known to be a real contact's.", "properties": {}}, "notes": ["with one cell, the barrier is that of the arrangement found, and another search could give a different one", "on this polar face the barrier is rough, as the potential's slope in the semiconductor's middle is followed in a straight line to the face", "every interface is clean and at 0 K; the search lets the outer 3 to 4 Å of each crystal mix, which for a reactive metal can take up most or all of the contact, as that may be only 11 Å thick", "the search is short and can miss the lowest arrangement, and the barriers have no image lowering or band bending", "the k-mesh is shifted to leave out the zone's centre, so states at a band's very edge aren't sampled; a negative barrier means that the Fermi level lies in the band, and its size is rough", "VASP supplied the band edges' small steps from the k-mesh to the true extrema, and the spin–orbit shift", "in choosing the cells, any more or less N than a stoichiometric face has was priced at whichever end of the semiconductor's range of chemical potentials favours it least", "the search could add or remove outer atoms, so the element that meets the contact needn't be the one that usually ends this face"], "electron_barrier_eV": 0.97, "hole_barrier_eV": 4.64, "hse06_band_gap_eV": 5.61, "interface_energy_J_per_m2": 2.36, "interface_energy_with_no_reservoir_J_per_m2": 2.48, "values_are": "means over the cells", "cells_without_a_result": 0, "barrier_standard_error_eV": 0.27, "barrier_standard_error_is": "from the 0.27 eV by which such a contact's cells usually scatter", "chemical_potentials_against_the_elements_eV": {"Al": -1.63, "N": -1.63, "Co": -0.49, "Si": -0.49}, "cells": [{"contact_face": "(111)", "contact_strains_percent": [0.2, 0.2], "area_angstrom2": 33.4, "formula": "Al36Co19N36Si20", "electron_barrier_eV": 0.97, "hole_barrier_eV": 4.64, "interface_energy_J_per_m2": 2.36, "rough_electron_barrier_at_the_opposite_face_eV": 2.95, "k_mesh": [6, 6, 1], "largest_force_eV_per_angstrom": 0.146, "relaxation_settled": true, "thickest_mixed_layer_angstrom": 0.0, "contact_atoms": 39, "contact_atoms_over_3.6_angstrom_from_the_semiconductors": 26, "structure_from_the_learned_potential": {"lattice_angstrom": [[6.212, 0.0, 0.0], [3.106, 5.38, 0.0], [0.006, 0.252, 35.328]], "species": ["Si", "Si", "Si", "Co", "Co", "Co", "Si", "Co", "Si", "Si", "Si", "Co", "Co", "Co", "Al", "Al", "Al", "Al", "N", "N", "N", "N", "Al", "Al", "Al", "Al", "N", "N", "N", "N", "Al", "Al", "Al", "Al", "N", "N", "N", "N", "Al", "Al", "Al", "Al", "N", "N", "N", "N", "Al", "Al", "Al", "Al", "N", "N", "N", "N", "Al", "Al", "Al", "Al", "N", "N", "N", "N", "Al", "Al", "Al", "Al", "N", "N", "N", "N", "Al", "Al", "Al", "Al", "N", "N", "N", "N", "Al", "Al", "Al", "Al", "N", "N", "N", "N", "Si", "Si", "Si", "Si", "Co", "Co", "Co", "Co", "Si", "Si", "Si", "Si", "Co", "Co", "Co", "Si", "Co", "Si", "Si", "Si", "Co", "Co", "Co", "Si", "Co"], "cartesian_positions_angstrom": [[2.526, 3.001, -15.401], [2.13, 0.322, -15.405], [4.647, 1.317, -15.393], [7.079, 4.614, -14.705], [6.869, 1.93, -14.645], [4.66, 3.466, -14.624], [3.139, 5.149, -13.873], [3.096, 1.548, -13.609], [7.79, 3.085, -12.869], [5.644, 4.844, -12.823], [5.159, 2.099, -12.781], [7.785, 5.24, -12.314], [3.73, 3.767, -12.146], [0.89, 1.047, -12.152], [7.749, 2.744, -10.292], [6.231, 5.349, -10.274], [9.229, 5.367, -10.231], [4.728, 2.654, -10.184], [1.537, 0.913, -9.802], [3.14, 3.556, -9.721], [6.228, 3.586, -9.608], [4.617, 0.896, -9.581], [1.545, 0.905, -7.78], [3.124, 3.579, -7.745], [6.218, 3.59, -7.715], [4.643, 0.893, -7.696], [3.114, 5.375, -7.199], [1.568, 2.686, -7.194], [3.079, 0.006, -7.172], [4.663, 2.691, -7.162], [0.006, -0.002, -5.265], [7.771, 2.686, -5.264], [6.202, 5.382, -5.256], [4.66, 2.691, -5.252], [4.659, 0.892, -4.697], [6.217, 3.586, -4.693], [1.549, 0.898, -4.685], [3.106, 3.587, -4.69], [4.659, 0.897, -2.781], [6.212, 3.586, -2.781], [1.553, 0.897, -2.781], [3.106, 3.586, -2.781], [0.0, 0.0, -2.193], [7.765, 2.69, -2.193], [6.212, 5.38, -2.193], [4.659, 2.69, -2.193], [0.0, 0.0, -0.294], [7.765, 2.69, -0.294], [6.212, 5.38, -0.294], [4.659, 2.69, -0.294], [4.659, 0.897, 0.294], [6.212, 3.586, 0.294], [1.553, 0.897, 0.294], [3.106, 3.586, 0.294], [4.659, 0.897, 2.193], [6.212, 3.586, 2.193], [1.553, 0.897, 2.193], [3.106, 3.586, 2.193], [0.0, 0.0, 2.781], [7.765, 2.69, 2.781], [6.212, 5.38, 2.781], [4.659, 2.69, 2.781], [0.001, 0.0, 4.656], [7.762, 2.688, 4.668], [6.216, 5.378, 4.668], [4.66, 2.694, 4.668], [4.667, 0.898, 5.287], [6.212, 3.586, 5.298], [1.551, 0.888, 5.287], [3.1, 3.592, 5.287], [4.674, 0.908, 7.156], [3.088, 3.595, 7.157], [1.554, 0.878, 7.157], [6.212, 3.587, 7.177], [3.131, 0.018, 7.783], [4.63, 2.703, 7.783], [1.556, 2.658, 7.784], [3.106, 5.38, 7.864], [3.188, 0.047, 9.634], [4.58, 2.737, 9.634], [1.553, 2.597, 9.636], [0.002, 0.0, 9.762], [6.212, 3.587, 10.061], [4.703, 1.016, 10.379], [2.981, 3.564, 10.38], [1.636, 0.798, 10.379], [6.21, 3.589, 11.764], [2.63, 3.476, 12.246], [1.891, 0.543, 12.245], [4.799, 1.367, 12.247], [6.827, 2.137, 13.194], [7.161, 4.848, 13.196], [4.644, 3.781, 13.197], [3.108, 1.795, 13.844], [6.211, 0.002, 13.882], [7.808, 3.347, 14.915], [5.207, 2.328, 14.916], [5.623, 5.091, 14.916], [0.923, 1.282, 15.64], [4.642, 0.159, 15.639], [3.754, 3.941, 15.642], [3.106, 1.796, 16.388], [6.213, 3.587, 16.712], [4.665, 5.154, 17.398], [8.344, 4.147, 17.4], [5.632, 1.464, 17.398], [3.997, 3.071, 18.145], [1.556, 1.926, 18.14], [3.772, 0.389, 18.13], [6.202, 3.579, 18.982], [0.006, 0.003, 19.199]]}, "structure_relaxed_in_r2scan": {"lattice_angstrom": [[6.212, 0.0, 0.0], [3.106, 5.38, 0.0], [0.023, 0.309, 35.425]], "species": ["Si", "Si", "Si", "Co", "Co", "Co", "Si", "Co", "Si", "Si", "Si", "Co", "Co", "Co", "Al", "Al", "Al", "Al", "N", "N", "N", "N", "Al", "Al", "Al", "Al", "N", "N", "N", "N", "Al", "Al", "Al", "Al", "N", "N", "N", "N", "Al", "Al", "Al", "Al", "N", "N", "N", "N", "Al", "Al", "Al", "Al", "N", "N", "N", "N", "Al", "Al", "Al", "Al", "N", "N", "N", "N", "Al", "Al", "Al", "Al", "N", "N", "N", "N", "Al", "Al", "Al", "Al", "N", "N", "N", "N", "Al", "Al", "Al", "Al", "N", "N", "N", "N", "Si", "Si", "Si", "Si", "Co", "Co", "Co", "Co", "Si", "Si", "Si", "Si", "Co", "Co", "Co", "Si", "Co", "Si", "Si", "Si", "Co", "Co", "Co", "Si", "Co"], "cartesian_positions_angstrom": [[2.511, 2.942, -15.557], [2.109, 0.251, -15.557], [4.642, 1.257, -15.551], [7.063, 4.561, -14.818], [6.861, 1.876, -14.805], [4.645, 3.394, -14.776], [3.098, 5.092, -14.076], [3.091, 1.482, -13.73], [7.77, 2.99, -12.984], [5.635, 4.797, -12.934], [5.13, 2.026, -12.89], [7.8, 5.115, -12.41], [3.719, 3.744, -12.376], [0.818, 0.936, -12.392], [7.76, 2.73, -10.314], [6.26, 5.353, -10.319], [9.266, 5.349, -10.308], [4.674, 2.704, -10.246], [1.569, 0.903, -9.75], [3.103, 3.565, -9.625], [6.217, 3.582, -9.644], [4.649, 0.921, -9.628], [1.554, 0.9, -7.814], [3.11, 3.579, -7.748], [6.214, 3.585, -7.758], [4.654, 0.9, -7.753], [3.113, 5.383, -7.176], [1.552, 2.681, -7.166], [3.096, 0.002, -7.172], [4.663, 2.691, -7.149], [0.004, 0.002, -5.28], [7.764, 2.685, -5.275], [6.207, 5.381, -5.278], [4.661, 2.69, -5.266], [4.659, 0.894, -4.675], [6.214, 3.588, -4.672], [1.552, 0.896, -4.669], [3.104, 3.587, -4.675], [4.659, 0.897, -2.781], [6.212, 3.586, -2.781], [1.553, 0.897, -2.781], [3.106, 3.586, -2.781], [0.0, 0.0, -2.193], [7.765, 2.69, -2.193], [6.212, 5.38, -2.193], [4.659, 2.69, -2.193], [0.0, 0.0, -0.294], [7.765, 2.69, -0.294], [6.212, 5.38, -0.294], [4.659, 2.69, -0.294], [4.659, 0.897, 0.294], [6.212, 3.586, 0.294], [1.553, 0.897, 0.294], [3.106, 3.586, 0.294], [4.659, 0.897, 2.193], [6.212, 3.586, 2.193], [1.553, 0.897, 2.193], [3.106, 3.586, 2.193], [0.0, 0.0, 2.781], [7.765, 2.69, 2.781], [6.212, 5.38, 2.781], [4.659, 2.69, 2.781], [0.0, -0.0, 4.665], [7.76, 2.686, 4.678], [6.217, 5.377, 4.678], [4.658, 2.696, 4.678], [4.669, 0.901, 5.273], [6.212, 3.586, 5.289], [1.552, 0.886, 5.274], [3.097, 3.592, 5.274], [4.678, 0.913, 7.162], [3.082, 3.595, 7.162], [1.558, 0.871, 7.162], [6.212, 3.586, 7.193], [3.14, 0.02, 7.751], [4.624, 2.709, 7.75], [1.554, 2.65, 7.75], [3.106, 5.38, 7.83], [3.207, 0.046, 9.633], [4.568, 2.754, 9.633], [1.542, 2.578, 9.632], [0.0, -0.0, 9.766], [6.212, 3.586, 9.999], [4.712, 1.033, 10.323], [2.961, 3.564, 10.323], [1.645, 0.783, 10.324], [6.212, 3.586, 11.723], [2.582, 3.449, 12.228], [1.934, 0.511, 12.228], [4.802, 1.417, 12.228], [6.871, 2.114, 13.103], [7.157, 4.892, 13.103], [4.608, 3.751, 13.103], [3.105, 1.794, 13.864], [6.212, -0.001, 13.809], [7.797, 3.347, 14.859], [5.213, 2.332, 14.859], [5.628, 5.076, 14.86], [0.919, 1.283, 15.567], [4.642, 0.152, 15.57], [3.759, 3.941, 15.568], [3.107, 1.792, 16.347], [6.213, 3.584, 16.657], [4.666, 5.153, 17.338], [8.346, 4.14, 17.339], [5.63, 1.459, 17.338], [4.008, 3.063, 18.089], [1.557, 1.934, 18.086], [3.762, 0.375, 18.087], [6.208, 3.582, 18.931], [0.004, -0.002, 19.117]]}}], "notes_on_the_results": {"notes": ["the search could add or remove atoms at the chemical potentials given, as if from a reservoir, and the interface energy includes what that gained; had the two crystals been their only source, with pure elements left over, the same cells would give 2.48 J/m², or less if those elements reacted in turn"]}, "run_times": ["structure search with the learned potential PET-MAD (111 atoms): 690 s on 16 vCPUs (AMD EPYC).", "r²SCAN relaxation in our DFT code (111 atoms): 504 s on 16 vCPUs (Intel Xeon).", "r²SCAN single point in our DFT code (111 atoms): 758 s on 16 vCPUs (Intel Xeon)."]}